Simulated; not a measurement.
{"formula": "NaMgH3", "space_group": "Pnma", "property": "Bader charges", "method": {"name": "r²SCAN, with Bader's analysis of the density", "program": "our DFT code", "known_error": "In our tests on over 100 crystals, our DFT code's and VASP's mean charges of an element differed by 0.01 e in the median, and by about 0.3 e at most, in perchlorates, where our DFT code's match a calculation with all the electrons."}, "notes": ["A Bader charge is not an oxidation state: in a salt it's usually smaller, and in an alloy it also counts how the atoms share the space.", "Our own script averages the atoms' charges, and gives any maximum of the density on a bond between two like atoms of a non-metal or metalloid to those atoms.", "The remaining notes are on the crystal's structure and ground state.", "The gap in r²SCAN is typically 20 to 30% too narrow, by our tests."], "structure": {"cell": {"a": 5.414, "b": 7.604, "c": 5.333}, "sites": [["Na", "4c", 0.0317, 0.25, 0.494], ["Mg", "4a", 0, 0, 0], ["H", "4c", -0.0245, 0.25, 0.92], ["H", "8d", 0.2074, 0.5418, 0.7062]], "relaxed_in": "r²SCAN", "starting_structure": "a measured one, of the deuterated compound, from the Crystallography Open Database"}, "values": {"mean_charges_e": {"Na": 0.86, "Mg": 1.66, "H": -0.84}, "mean_basin_volumes_Å3": {"Na": 9.1, "Mg": 5.8, "H": 13.3}}, "ground_state": {"method": "r²SCAN", "program": "our DFT code", "energy_above_hull_meV_per_atom": 0, "magnetic_order": "none"}, "run_times": {"this_property": ["Our DFT code, r²SCAN single point with Bader charges (20 atoms, 200 k-points): 13 s on 4 vCPUs (AMD EPYC)."]}}